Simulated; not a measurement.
{"formula": "Y2S3", "space_group": "R-3c", "property": "orbital make-up of the electronic states", "method": {"name": "r²SCAN+rVV10, with Löwdin's projections of the states", "program": "our DFT code", "known_error": "In our tests on 61 crystals, our DFT code and VASP agreed within 0.05 eV on a centre and 1 point on a share nine times in ten, but another choice of orbitals often changes a share by 10 to 60% of itself, and typically moves a centre by 0.1 eV, or by 0.3 for an early metal's d and 0.7 for a metal's p."}, "notes": ["Our DFT code projects the states on free atoms' orbitals, made orthogonal by Löwdin's method, and our own script averages over energy, so counts and shares are approximate.", "A shell's centre is the mean energy of the middle 80% of its filled states, over all its element's atoms, and its marks are the means around their 10% and 90% points. Its count includes its share of the bonds, so a formally empty shell has one too.", "Energies are from the valence-band top, and states are counted down to −17 eV. A shell may have gaps between its marks, so its centre is a mean and needn't be a level. Weight in a distant band can pull a mark far out, and the centre too.", "The shares of the highest filled and the lowest empty state are means over any states that are degenerate with them. Those within 0.3 eV can differ, since a flatter band nearby can outweigh that state.", "The rest of the states lies in shells that aren't named, such as most elements' outer s, or in no orbital, as between the atoms. Most metals' empty p shells aren't projected on, so their neighbours' counts and shares take in part of that weight.", "The d shell of Y is wide enough to take in part of the neighbours' states, so its weight in the filled states can be too high.", "The remaining notes are on the crystal's structure and ground state.", "The gap in r²SCAN+rVV10 is typically 20 to 30% too narrow, by our tests."], "caution": "The crystal's structure or ground state is in some doubt; see the notes after the results.", "structure": {"cell": {"a": 6.875, "c": 18.439}, "sites": [["Y", "12c", 0, 0, 0.1493], ["S", "18e", 0.3013, 0, 0.25]], "relaxed_in": "r²SCAN+rVV10", "starting_structure": "a calculated one from the Alexandria database"}, "values": {"filled_shells": {"Y 4d": {"electrons_per_atom": 1.7, "centre_eV": null, "lower_mark_eV": null, "upper_mark_eV": -0.9}, "S 3p": {"electrons_per_atom": 4.8, "centre_eV": -1.57, "lower_mark_eV": -2.9, "upper_mark_eV": -0.4}}, "shares_within_0.3_eV_of_the_valence_band_top_percent": {"S 3p": 92, "Y 4d": 6, "the rest": 2}, "shares_within_0.3_eV_of_the_conduction_band_bottom_percent": {"Y 4d": 87, "S 3p": 5, "the rest": 7}, "shares_of_the_highest_filled_state_percent": {"S 3p": 94, "Y 4d": 4, "the rest": 2}, "shares_of_the_lowest_empty_state_percent": {"Y 4d": 91, "S 3p": 2, "the rest": 7}}, "ground_state": {"method": "r²SCAN+rVV10", "program": "our DFT code", "energy_above_hull_meV_per_atom": 31, "magnetic_order": "none"}, "notes_on_the_results": {"notes": ["Part of Y 4d lies far down, among the s bands, which pull its lower mark down to −11.2 eV, and can pull its centre too, which comes out at −2.99 eV, so neither is given as a value.", "The remaining notes are on the crystal's structure and ground state.", "The crystal lies 31 meV per atom above another structure of this formula, one from the Materials Project in space group Pnma.", "Another structure of this formula, a measured one (COD 4030479) in space group P2_1/m, lies 21 meV per atom below the crystal."]}, "run_times": {"this_property": ["Our DFT code, r²SCAN+rVV10 single point with density of states (10 atoms, 5×5×5 k-mesh, 10×10×10 k-mesh for the density of states): 10 s on 16 vCPUs (AMD EPYC)."]}}